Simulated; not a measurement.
{"formula": "AgCuCdSiSe4", "space_group": "I-4", "property": "phonon spectrum", "method": {"name": "harmonic phonons by finite displacements in r²SCAN", "program": "The DFT code for the forces and phonopy 4.13 for the interpolation, with our own scripts for the force constants and sums", "known_error": "In our tests of r²SCAN on insulators without moments, the highest optical frequency at Γ, without any longitudinal shift, was typically 1.3% from the measured one (91 crystals) and the entropy at 298 K 1.2% (62), with nine in ten within about 6 and 4%, but one soft polar mode was 30% too low."}, "notes": ["The force constants are from frozen waves at 4 distinct wavevectors, on a superlattice that is at least 11 Å across.", "The LO–TO splitting is from Born charges and ε∞ found by perturbation theory with r²SCAN.", "The optical frequencies at Γ are without the shift of the longitudinal modes.", "The sums over the modes are given whether or not the crystal survives to each temperature, and leave out anharmonicity and thermal expansion.", "An instability between the calculated wavevectors could be missed, as could a weak one to a uniform strain.", "The Debye temperature is that of a Debye spectrum with the same mean frequency, and can lie far from the usual one, which rests on the sound waves.", "The dispersion's lines are in the reciprocal axes of the conventional cell, and run from Γ up to the wave that doubles the primitive cell. A point with * is interpolated, which is least sure for the lowest branches, and can make a real mode imaginary. At ζ = 0 the longitudinal modes have their shift for that direction.", "Wavevectors q are in the reciprocal axes of the conventional cell.", "The remaining notes are on the crystal's structure and ground state.", "r²SCAN puts Cu's and Ag's filled d levels too high, so such a compound's gap is typically 0.6 to 1.1 eV too narrow, and can close."], "structure": {"cell": {"a": 5.832, "c": 11.269}, "sites": [["Ag", "2a", 0, 0, 0], ["Cu", "2b", 0, 0, 0.5], ["Cd", "2c", 0, 0.5, 0.25], ["Si", "2d", 0, 0.5, 0.75], ["Se", "8g", 0.2054, 0.2622, 0.6265]], "relaxed_in": "r²SCAN", "starting_structure": "a calculated one from the Open Quantum Materials Database"}, "values": {"has_imaginary_modes": false, "highest_frequency_cm-1": 414, "optical_frequencies_at_gamma_cm-1": [35, 35, 47, 71, 82, 82, 132, 138, 138, 160, 166, 166, 171, 187, 187, 187, 201, 214, 375, 375, 400], "highest_longitudinal_frequency_at_gamma_cm-1": 414, "frequencies_at_zone_boundary_cm-1": {"q = (1/2, 1/2, 0)": [30, 39, 39, 43, 45, 52, 71, 75, 114, 130, 138, 140, 159, 160, 162, 172, 182, 187, 188, 199, 216, 382, 396, 412], "q = (1/2, 0, 1/2)": [32, 37, 42, 49, 57, 70, 78, 80, 107, 122, 132, 135, 150, 157, 166, 178, 186, 190, 192, 197, 214, 384, 389, 398], "q = (0, 0, 1)": [34, 34, 34, 44, 44, 58, 77, 77, 100, 115, 145, 145, 162, 162, 165, 179, 185, 186, 186, 189, 214, 384, 384, 414]}, "dispersion_cm-1": {"(ζ, 0, 0)": {"ζ = 0": [0, 0, 0, 35, 35, 47, 71, 82, 83, 132, 138, 149, 160, 166, 169, 171, 187, 187, 190, 201, 214, 375, 392, 400], "ζ = 1/4*": [25, 27, 38, 43, 49, 53, 73, 81, 83, 132, 136, 141, 156, 161, 164, 178, 187, 190, 192, 200, 214, 379, 393, 396], "ζ = 1/2*": [33, 35, 43, 50, 57, 71, 76, 83, 101, 124, 134, 135, 150, 157, 166, 177, 187, 190, 192, 197, 214, 384, 393, 394], "ζ = 3/4*": [34, 37, 40, 47, 52, 62, 76, 80, 104, 121, 138, 142, 154, 159, 168, 178, 184, 189, 190, 192, 214, 385, 388, 405], "ζ = 1": [34, 34, 34, 44, 44, 58, 77, 77, 100, 115, 145, 145, 162, 162, 165, 179, 185, 186, 186, 189, 214, 384, 384, 414]}, "(ζ, ζ, 0)": {"ζ = 0": [0, 0, 0, 35, 35, 47, 71, 82, 83, 132, 138, 149, 160, 166, 169, 171, 187, 187, 190, 201, 214, 375, 392, 400], "ζ = 1/8*": [18, 23, 35, 37, 42, 49, 72, 80, 84, 132, 139, 143, 158, 163, 165, 175, 184, 190, 194, 201, 214, 378, 392, 399], "ζ = 1/4*": [29, 37, 39, 42, 52, 60, 74, 77, 89, 129, 134, 141, 155, 162, 163, 176, 181, 192, 194, 200, 214, 386, 388, 399], "ζ = 3/8*": [33, 39, 40, 44, 52, 56, 70, 75, 106, 129, 137, 141, 155, 160, 162, 176, 180, 190, 191, 199, 215, 384, 393, 407], "ζ = 1/2": [30, 39, 39, 43, 45, 52, 71, 75, 114, 130, 138, 140, 159, 160, 162, 172, 182, 187, 188, 199, 216, 382, 396, 412]}, "(0, 0, ζ)": {"ζ = 0": [0, 0, 0, 35, 35, 47, 72, 82, 82, 138, 138, 139, 160, 166, 166, 171, 187, 187, 188, 202, 214, 375, 375, 414], "ζ = 1/4*": [13, 13, 27, 36, 36, 46, 72, 81, 81, 137, 139, 139, 161, 166, 166, 172, 187, 187, 187, 201, 214, 377, 377, 414], "ζ = 1/2*": [24, 24, 39, 39, 40, 49, 75, 80, 80, 132, 142, 142, 163, 164, 164, 175, 184, 187, 187, 198, 214, 380, 380, 414], "ζ = 3/4*": [31, 31, 36, 43, 43, 57, 78, 78, 88, 124, 144, 144, 163, 163, 164, 178, 182, 186, 186, 193, 214, 383, 383, 414], "ζ = 1": [34, 34, 34, 44, 44, 58, 77, 77, 100, 115, 145, 145, 162, 162, 165, 179, 185, 186, 186, 189, 214, 384, 384, 414]}}, "density_of_states": {"bin_width_cm-1": 25, "percent_of_modes": [1, 18, 9, 7, 3, 12, 13, 20, 4, 0, 0, 0, 0, 0, 0, 9, 3]}, "mean_frequency_cm-1": 155, "mean_frequency_by_element_cm-1": {"Ag": 76, "Cu": 115, "Cd": 90, "Si": 346, "Se": 154}, "debye_temperature_of_the_mean_frequency_K": 298, "widest_gap_cm-1": 159, "branch_groups": [{"branches": 20, "range_cm-1": [0, 202], "kinetic_energy_percent": {"Se": 53, "Ag": 15, "Cd": 15, "Cu": 15}}, {"branches": 1, "range_cm-1": [214, 216], "kinetic_energy_percent": {"Se": 96}}, {"branches": 3, "range_cm-1": [375, 414], "kinetic_energy_percent": {"Si": 84, "Se": 16}}], "zero_point_energy_meV_per_atom": 28.9, "vibrational_free_energy_meV_per_atom": {"50 K": 27, "100 K": 21, "200 K": -3, "298 K": -39, "600 K": -191, "1000 K": -451}, "vibrational_entropy_J_per_K_mol_atoms": {"50 K": 7.2, "100 K": 16.5, "200 K": 30.1, "298 K": 39.2, "600 K": 56.0, "1000 K": 68.6}, "isochoric_heat_capacity_J_per_K_mol_atoms": {"50 K": 9.9, "100 K": 16.9, "200 K": 21.9, "298 K": 23.4, "600 K": 24.5, "1000 K": 24.8}, "isochoric_specific_heat_at_298_K_J_per_g_K": 0.298, "mean_on_site_force_constant_N_per_m": {"Ag": 53, "Cu": 61, "Cd": 73, "Si": 217, "Se": 135}, "rms_displacement_along_one_axis_at_298_K_Å": {"Ag": 0.175, "Cu": 0.15, "Cd": 0.142, "Si": 0.1, "Se": 0.117}, "rms_displacement_along_one_axis_at_0_K_Å": {"Ag": 0.055, "Cu": 0.056, "Cd": 0.048, "Si": 0.049, "Se": 0.045}, "rms_displacement_by_axis_at_298_K_Å": {"Ag": {"c": 0.187, "perpendicular to c": 0.169}, "Cu": {"c": 0.145, "perpendicular to c": 0.153}, "Cd": {"c": 0.154, "perpendicular to c": 0.136}, "Si": {"c": 0.101, "perpendicular to c": 0.099}, "Se": {"c": 0.117, "perpendicular to c": 0.118}}}, "ground_state": {"method": "r²SCAN", "program": "dft", "energy_above_hull_meV_per_atom": 12, "magnetic_order": "none"}, "notes_on_the_results": {"notes": ["The zone's boundary is listed only where a wave doubles the cell. The softest mode there has 50% of its kinetic energy on Ag, 35% on Se and 14% on Cu, and moves the atoms mostly perpendicular to c. Ag moves furthest."]}, "run_times": {"this_property": ["r²SCAN single point (8 atoms, 288 k-points): 32 s on 4 vCPUs (AMD EPYC).", "r²SCAN single point, 58 runs: from 19 s (8 atoms, 288 k-points) to 78 s (16 atoms, 144 k-points) on 16 vCPUs (AMD EPYC), summing to 42 min.", "r²SCAN DFPT permittivity and Born charges with their ground state (8 atoms, 200 k-points, further k-points of its own for the field's response): 57 s on 16 vCPUs (AMD EPYC).", "phonopy, phonon spectrum and thermal properties from given force constants (8 atoms): 3 s on 4 vCPUs (Intel Xeon).", "phonopy, phonon density of states from given force constants (8 atoms): 2 s on 4 vCPUs (Intel Xeon).", "phonopy, phonon dispersion from given force constants (8 atoms): 2 s on 4 vCPUs (Intel Xeon).", "Together these used 11 vCPU-hours."]}}